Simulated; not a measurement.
{"formula": "Ti4VMn", "space_group": "C2/m", "property": "magnetic ground state among collinear orders", "method": {"name": "r²SCAN", "program": "dft", "known_error": "On metals of V to Ni other than oxides and halides in our tests, it told rightly whether a magnet has a net moment or is an antiferromagnet in 82 of 96, made strong magnets' net moments 14% too large on average, and gave moments to 13 of 22 that have no magnetic order. Its competing phases and elements may have used any of our builds. Put on one zero, their energies agreed within 0.13 meV per atom in nine of ten, but about one magnetic run in fifty ended in another state."}, "notes": ["The moments are spins alone, and a site's is that within a sphere whose radius is about 0.4 of its atom's shortest bond.", "A label such as Ti1 counts that element's sites, in the structure's order.", "The polarisation is averaged over about 0.1 eV.", "Moments that are too large can reverse the polarisation's sign, as they do in iron.", "In our tests r²SCAN made most magnetic metals' net moments too large, a few by over half. A weak moment can be several times too large, and even a large one may not be real."], "caution": "Some of these results are doubtful; see the notes after them.", "values": {"magnetic_order": "ferrimagnetic", "kind_of_order_is_decided_in_this_method": false, "net_moment_μB_per_formula_unit": 1.7, "magnetisation_T": 0.21, "site_moments_μB": {"Ti1": 0.55, "Ti2": 0.61, "V": 1.49, "Mn": -3.34}, "spin_polarisation_at_fermi_level_percent": 5, "list_of_orders": [{"order": "spins opposed in all of the Mn–V pairs at 2.84 Å, none of the V–V pairs at 4.37 Å and none of the Mn–V pairs at 4.41 Å", "energy_meV_per_magnetic_atom": -100}, {"order": "the ground state's order (spins opposed in all of the Mn–V pairs at 2.84 Å, none of the V–V pairs at 4.37 Å and all of the Mn–V pairs at 4.41 Å)", "energy_meV_per_magnetic_atom": -79}, {"order": "spins opposed in half of the Mn–V pairs at 2.84 Å, none of the V–V pairs at 4.37 Å and half of the Mn–V pairs at 4.41 Å", "energy_meV_per_magnetic_atom": -40}, {"order": "parallel spins on V and Mn with Ti2 opposed (1.8 μB on V)", "energy_meV_per_magnetic_atom": 0}]}, "structure": {"cell": {"a": 9.53, "b": 4.46, "c": 5.597, "beta": 125.81}, "sites": [["Ti", "4i", 0.3353, 0, 0.6802], ["Ti", "4i", 0.3251, 0, 0.1749], ["V", "2a", 0, 0, 0], ["Mn", "2c", 0, 0, 0.5]], "relaxed_in": "r²SCAN", "starting_structure": "a calculated one from the Alexandria database"}, "ground_state": {"method": "r²SCAN", "program": "dft", "energy_above_hull_meV_per_atom": 89}, "notes_on_the_results": {"notes": ["By their coarse meshes of k-points, the list's energies can be several meV off.", "The magnetic order is undecided, since the lowest states are too close to rank with confidence. One of them has opposed spins and no net moment, and the values are for another. Spins are opposed in all of the Mn–V pairs at 2.80 Å.", "This is the lowest state found from 21 collinear starts. The list's distances and energies, per V or Mn atom, are from rougher runs with fewer k-points, on one structure close to the final one. With the two compared states relaxed and with the full k-points, this state lies 41 meV per V or Mn atom below the state whose large V and Mn spins are parallel. The order that is lowest in the list ends 2.4 meV per V or Mn atom above this one. The list leaves out further states, from +0.6 up."]}}